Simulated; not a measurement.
{"subject": "Segregation of Sb in place of Si to the coincidence interface of C54 TiSi2(001) with two sheets of graphene", "series": ["Guests in place of Si at the coincidence interface of C54 TiSi2(001) with two sheets of graphene, in which the guest changes", "Sb in place of Si at the interfaces of TiSi2 (C54), in which the other material or the faces that meet changes"], "method": "Plane-wave PAW r²SCAN+rVV10, at a cutoff of 390 eV, with no spin–orbit coupling, zero-point energy or entropy. The periodic cell has 111 sites and one guest for every 0.59 nm² of the interface, 8.2 Å from its images. Its size is fixed, and its second interface, whose atoms are held, is 16.0 Å away across the TiSi2. The learned potential PET-MAD proposed forms at the interface from 84 starts. r²SCAN+rVV10 relaxed 7 of those forms, mostly the likeliest to be lowest. The perfect crystal, in a cell of 96 sites, was searched likewise. Throughout, the perfect crystal included, the guest replaces one Si atom. It may prefer another sort of site, which isn't compared here. A guest beside a vacancy wasn't tried, and a large one may lie lower there. Nor was it tried on the sites of the C or inside that, where it may lie lower. Relaxations ran to 0.015 eV/Å, looser than the program's default, on 6 k-points with a Gaussian smearing of 0.25 eV. Each energy is a single point on 41 k-points, at a smearing of 0.15 eV, with a search for lower electronic states, extrapolated to no smearing. In those the program solves a few k-points and interpolates to the rest, which isn't its default, and the search's trials take a coarser mesh. The other cells' meshes are about as dense. The other methods are such single points on r²SCAN+rVV10's lowest structures, scaled to their own volume of TiSi2: rev-vdW-DF2 (390 eV, lengths × 1.0059) and RPBE+D4 (390 eV, lengths × 0.9936). Neighbours are an element's atoms up to 1.25 times as far as its nearest. A segregation energy is a form's energy less that of the guest's lowest form in the perfect crystal, so a negative one means that the interface binds it. Whether the guest would dissolve or precipitate isn't tested.", "known_errors": "In our tests on 6 cases at interfaces, twice the area moved the lowest segregation energy by 0.04 eV on average (8% of the mean size, and at most 0.11 eV), and the change in the work of separation by 0.07 eV on average (8% of the mean size, and at most 0.18 eV). Harder searches on other potentials found a form over 0.05 eV lower, in the bulk or at the interface, in none of 20 random cases, and on the faces in 4 of 20. None of those tests had a compound wire or SiO2. ", "lab_check": "Too few measurements could be compared to pass or fail our segregation energies at interfaces. Against the only one, a loosely measured enthalpy at Al's interface with Al₂O₃, r²SCAN bound the guest too weakly, by 57% of the measured size.", "clean_interface": {"method": "r²SCAN+rVV10", "surface_cells_of_wire_and_partner": [1, 4], "angle_between_their_shortest_lattice_vectors_deg": 0.1, "wire_strain_percent": 0, "partner_principal_strains_percent": [-2.8, -3.4], "wire_thickness_A": 16.0, "partner_thickness_A": 6.6, "wire_atoms_in_a_full_layer": 9, "wire_atoms_added_at_the_interface": 0, "wires_outer_layers": [{"atoms": 1, "spacing_from_the_partners_first_layer_A": 2.15}, {"atoms": 8, "spacing_from_the_partners_first_layer_A": 3.26}], "pairs_across_the_interface": {"Si-C": {"shortest_A": 3.19}, "Ti-C": {"shortest_A": 2.44, "within_2.83_A": {"pairs_per_nm2": 10.2, "mean_A": 2.48}}}, "parted_face": "The faces keep the interface's own arrangement or number of atoms, so they aren't both perfect.", "work_of_adhesion_against_a_perfect_face_J_m2": 0.44, "work_of_parting_one_layer_within_the_wire_J_m2": 3.76, "found_by": "learned potentials' searches over translations and the number of the wire's formula units, with the lowest forms relaxed in r²SCAN+rVV10. The orientation and termination were chosen, and the interface was kept sharp.", "antisites": "The clean interface already has Si on a site of the crystal's Ti (2.0 Å from the plane). Sites here are named by their atoms in the clean cell. So a guest or vacancy in such an atom's place is really on the other sublattice, and its binding includes that antisite's removal, while the other element in its place restores the crystal's order."}, "in_the_perfect_crystal": [{"form": "in place of Si", "r²SCAN+rVV10": {"site_without_the_guest": {"neighbours": "5 Si at a mean 2.65 Å and 5 Ti at a mean 2.66 Å", "Voronoi_volume_A3": 13.9}, "guest_to_neighbours_A": {"Ti": [2.62, 2.62, 2.76, 2.77, 2.83], "Si": [2.67, 2.67, 2.78, 2.89, 2.89, 3.21, 3.21, 3.21, 3.21]}, "guest_Voronoi_volume_A3": 15.2, "largest_move_of_the_host_A": 0.17, "guest_Bader_charge_e": -0.59, "guest_Hirshfeld_moment_muB": 0.0}, "rev-vdW-DF2": {"guest_Hirshfeld_moment_muB": 0.0}, "RPBE+D4": {"guest_Hirshfeld_moment_muB": 0.0}}], "at_the_interface": [{"form": "in place of Si, 1.6 Å from the plane (the roomiest site)", "such_places_per_nm2": 1.7, "r²SCAN+rVV10": {"site_without_the_guest": {"neighbours": "5 Si at a mean 2.84 Å, 3 Ti at a mean 2.59 Å and 9 C at a mean 3.70 Å", "Voronoi_volume_A3": 18.5}, "guest_to_neighbours_A": {"Ti": [2.7, 2.78, 2.79], "Si": [2.74, 2.88, 2.98, 3.03, 3.34], "C": [3.29, 3.29, 3.37, 3.44, 3.46, 3.5, 3.82, 3.82, 3.97, 4.07]}, "guest_Voronoi_volume_A3": 20.6, "largest_move_of_the_host_A": 0.14, "guest_Bader_charge_e": -0.42, "guest_Hirshfeld_moment_muB": 0.0, "segregation_energy_eV": -1.44}, "rev-vdW-DF2": {"guest_Hirshfeld_moment_muB": 0.0}, "RPBE+D4": {"guest_Hirshfeld_moment_muB": 0.0}}, {"form": "in place of Si, 1.7 Å from the plane", "such_places_per_nm2": 1.7, "r²SCAN+rVV10": {"site_without_the_guest": {"neighbours": "4 Si at a mean 2.68 Å and 3 Ti at a mean 2.58 Å", "Voronoi_volume_A3": 17.4}, "guest_off_that_site_A": 0.44, "guest_to_neighbours_A": {"Ti": [2.76, 2.76, 2.77], "Si": [2.78, 2.85, 2.9, 3.0, 3.4, 3.46], "C": [3.26, 3.3, 3.34, 3.43, 3.44, 3.47, 3.81, 3.9, 3.95]}, "guest_Voronoi_volume_A3": 20.3, "largest_move_of_the_host_A": 0.23, "guest_Bader_charge_e": -0.43, "guest_Hirshfeld_moment_muB": 0.0, "segregation_energy_eV": -1.01}}, {"form": "in place of Si, 2.0 Å from the plane", "such_places_per_nm2": 1.7, "r²SCAN+rVV10": {"site_without_the_guest": {"neighbours": "5 Si at a mean 2.67 Å and 3 Ti at a mean 2.81 Å", "Voronoi_volume_A3": 18.3}, "guest_off_that_site_A": 0.37, "guest_to_neighbours_A": {"Si": [2.62, 2.73, 2.86, 2.9, 2.95, 3.02], "Ti": [2.78, 2.97, 3.26], "C": [3.47, 3.6, 3.68, 3.75, 3.99, 3.99, 4.05, 4.13, 4.15, 4.16, 4.27, 4.27, 4.33]}, "guest_Voronoi_volume_A3": 20.5, "largest_move_of_the_host_A": 0.18, "guest_Bader_charge_e": -0.23, "guest_Hirshfeld_moment_muB": 0.0, "segregation_energy_eV": -0.84}}, {"form": "in place of Si, 1.5 Å from the plane", "such_places_per_nm2": 1.7, "r²SCAN+rVV10": {"site_without_the_guest": {"neighbours": "2 Si at a mean 2.37 Å and 5 Ti at a mean 2.68 Å", "Voronoi_volume_A3": 17.4}, "guest_off_that_site_A": 0.62, "guest_to_neighbours_A": {"Ti": [2.6, 2.63, 2.8, 2.92], "Si": [2.66, 2.88, 3.2], "C": [3.2, 3.29, 3.5, 3.57, 3.74, 3.76, 3.91, 3.98]}, "guest_Voronoi_volume_A3": 19.9, "largest_move_of_the_host_A": 0.2, "guest_Bader_charge_e": -0.64, "guest_Hirshfeld_moment_muB": 0.0, "segregation_energy_eV": -0.52}}, {"form": "in place of Si, 3.8 Å from the plane", "such_places_per_nm2": 1.7, "r²SCAN+rVV10": {"site_without_the_guest": {"neighbours": "5 Si at a mean 2.55 Å and 4 Ti at a mean 2.67 Å", "Voronoi_volume_A3": 13.7}, "guest_to_neighbours_A": {"Si": [2.69, 2.7, 2.77, 2.79, 2.83, 2.98, 3.16, 3.31, 3.31], "Ti": [2.71, 2.72, 2.77, 2.81]}, "guest_Voronoi_volume_A3": 16.0, "largest_move_of_the_host_A": 0.54, "guest_Bader_charge_e": -0.49, "guest_Hirshfeld_moment_muB": 0.0, "segregation_energy_eV": 0.09}}, {"form": "in place of Si, 3.8 Å from the plane", "such_places_per_nm2": 1.7, "r²SCAN+rVV10": {"site_without_the_guest": {"neighbours": "5 Si at a mean 2.56 Å and 4 Ti at a mean 2.69 Å", "Voronoi_volume_A3": 13.9}, "guest_to_neighbours_A": {"Si": [2.61, 2.74, 2.75, 2.77, 2.86, 3.02, 3.16], "Ti": [2.69, 2.71, 2.8, 2.82]}, "guest_Voronoi_volume_A3": 15.9, "largest_move_of_the_host_A": 0.46, "guest_Bader_charge_e": -0.5, "guest_Hirshfeld_moment_muB": 0.0, "segregation_energy_eV": 0.1}}, {"form": "in place of Si, 3.8 Å from the plane (the tightest site)", "such_places_per_nm2": 1.7, "r²SCAN+rVV10": {"site_without_the_guest": {"neighbours": "5 Si at a mean 2.58 Å and 5 Ti at a mean 2.68 Å", "Voronoi_volume_A3": 13.5}, "guest_to_neighbours_A": {"Si": [2.59, 2.72, 2.74, 2.8, 2.82, 3.22, 3.22, 3.24], "Ti": [2.62, 2.66, 2.76, 2.79, 2.83]}, "guest_Voronoi_volume_A3": 15.1, "largest_move_of_the_host_A": 0.25, "guest_Bader_charge_e": -0.56, "guest_Hirshfeld_moment_muB": 0.0, "segregation_energy_eV": 0.37}}], "lowest_form": {"segregation_energy_eV": {"r²SCAN+rVV10": -1.44, "rev-vdW-DF2": -1.34, "RPBE+D4": -1.57}, "agreement": "The methods agree on the sign. In r²SCAN+rVV10, rev-vdW-DF2 and RPBE+D4 the interface binds the guest. They span 0.23 eV, or 15% of the largest."}, "cohesion": {"method": "The cell is parted between its two materials by 13 Å of vacuum, with a dipole correction, and relaxed. The change in the work of separation is the guest's energy on the faces less that in its lowest form at the interface (Rice and Wang's measure), so a positive one strengthens it and a negative one embrittles it. This is ideal brittle parting, with no plasticity, and it matters only as far as the guest gathers there. r²SCAN+rVV10 relaxed 5 of the potential's forms on the faces. The two materials stay joined at the cell's second interface.", "lab_check": "This sort missed its lab check, of the sign of a guest's effect on adhesion. With the guest in the lowest form that counted on either face, r²SCAN (in some cases r²SCAN+rVV10) had the right sign in 12 of 13 cases where it lowers a measured adhesion, and in 6 of 11 where it raises one (3 of 11 before we found values on oxides' faces unsound, and stopped counting them). With the guest kept on the wire's face those were 9 of 13 and 9 of 11. Most of the measurements are loose, and a bare face can be far more reactive than a real one.", "doubts": ["Some of these results are doubtful; see the notes after them."], "with_the_guest_on_the_face_of_the_wire": {"form": "in place of Si, 0.6 Å beyond the outermost plane of the face of TiSi2", "r²SCAN+rVV10": {"site_without_the_guest": {"neighbours": "3 Si at a mean 2.78 Å and 4 Ti at a mean 2.63 Å"}, "guest_off_that_site_A": 0.61, "guest_to_neighbours_A": {"Si": [2.68, 3.2], "Ti": [2.74, 2.75, 2.88, 3.16]}, "largest_move_of_the_host_A": 0.16, "guest_Bader_charge_e": -0.72, "guest_Hirshfeld_moment_muB": 0.0, "change_in_work_function_eV": 0.1, "segregation_energy_eV": -1.59}, "rev-vdW-DF2": {"guest_Hirshfeld_moment_muB": 0.0}, "RPBE+D4": {"guest_Hirshfeld_moment_muB": 0.0}, "change_in_work_of_separation_eV_per_guest": {"r²SCAN+rVV10": -0.15, "rev-vdW-DF2": -0.17, "RPBE+D4": 0.12}, "at_this_coverage": {"r²SCAN+rVV10": {"J_m2": -0.04, "percent_of_the_clean_work": -7.3}}, "agreement": "The methods disagree on the sign. In r²SCAN+rVV10 and rev-vdW-DF2 it lowers the work of separation of the interface. In RPBE+D4 it raises the work of separation of the interface. They span 0.29 eV, or 171% of the largest."}, "with_the_guest_on_the_face_of_the_other_material": {"form": "3.5 Å beyond the outermost plane of the face of C, with one Si site left empty on the other face", "r²SCAN+rVV10": {"site_without_the_guest": {"neighbours": "4 Si at a mean 2.66 Å and 3 Ti at a mean 2.65 Å"}, "guest_to_neighbours_A": {"C": [3.73, 3.75, 3.83, 3.88, 3.95, 3.98, 4.27, 4.31, 4.46, 4.55]}, "largest_move_of_the_host_A": 1.33, "guest_Bader_charge_e": 0.03, "guest_Hirshfeld_moment_muB": 2.85, "change_in_work_function_eV": 0.16}, "rev-vdW-DF2": {"guest_Hirshfeld_moment_muB": 2.82}, "RPBE+D4": {"guest_Hirshfeld_moment_muB": 2.84}, "change_in_work_of_separation_eV_per_guest": {"r²SCAN+rVV10": 3.92, "rev-vdW-DF2": 3.97, "RPBE+D4": 4.55}, "at_this_coverage": {"r²SCAN+rVV10": {"J_m2": 1.07, "percent_of_the_clean_work": 190.8}}}, "notes_on_the_results": {"doubts": ["So its faces are metastable, and the value of a guest that disturbs them is unsure by up to about 0.4 eV."]}}, "structure": {"about": "The lowest form at the interface, relaxed in r²SCAN+rVV10, in Å, from the guest outwards. The interface is normal to z.", "cell": [[7.103, 4.125, 0.0], [-7.145, 4.125, 0.0], [0.772, -0.391, 22.646]], "atoms": "Sb 0.00 0.00 0.00; Ti -2.27 1.43 -0.32; Si 0.22 2.72 -0.29; Ti 0.14 1.28 -2.47; Ti 2.49 1.21 -0.33; Si 0.25 -1.36 -2.53; Si 0.15 -2.89 -0.71; Si 2.66 -1.43 -0.27; C 0.95 -0.49 3.11; C 0.94 0.88 3.03; Si -2.19 0.04 -2.52; C -0.25 -1.19 3.15; C -1.44 -0.50 3.09; C -0.26 1.57 3.08; Si -3.32 -0.82 -0.68; Si 2.50 -0.17 -2.44; C -1.44 0.88 3.07; C 2.11 1.55 2.78; C 2.13 -1.18 2.95; C -0.24 -2.55 3.03; C -2.61 -1.19 2.88; C -0.27 2.94 2.96; C -2.62 1.57 2.90; Ti -2.21 -2.81 -2.37; Si -2.27 2.71 -2.49; Si 2.43 2.58 -2.51; C 2.14 -2.55 2.86; C 3.31 0.87 2.77; C 3.31 -0.50 2.86; C 0.95 -3.25 2.91; C -1.42 -3.24 2.94; C -2.61 -2.56 2.83; Si 0.04 3.86 -2.55; C -3.80 -0.50 2.76; Ti -1.05 -0.78 -4.59; C -3.81 0.88 2.78; Si 4.81 -0.21 -0.39; Si 1.37 0.60 -4.61; Ti -5.06 0.31 0.75; Si -1.10 1.96 -4.61; Si 1.31 -2.19 -4.60; Ti -4.65 1.24 -2.42; C 4.51 -1.19 2.90; Si -3.44 0.61 -4.59; C -5.00 -1.19 2.72; Si -1.02 -3.49 -4.58; Ti 1.32 3.34 -4.62; Ti 3.69 -0.78 -4.61; Si 3.67 1.95 -4.56; C -0.26 0.20 6.25; C 0.93 -0.48 6.24; C -1.44 -0.49 6.22; C 5.69 -0.50 2.95; C -0.26 1.58 6.24; C 2.12 0.20 6.19; C 0.94 -1.86 6.22; C -1.43 -1.86 6.23; C 0.92 2.27 6.21; C -2.63 0.20 6.16; C 2.11 1.58 6.17; C -0.24 -2.55 6.24; C -1.45 2.27 6.22; C -6.19 -0.50 2.83; Si -1.02 0.61 -6.72; C -2.64 1.58 6.18; Ti 1.33 -0.78 -6.73; C 2.13 -2.55 6.17; C 3.31 -0.48 6.18; Si 1.28 1.94 -6.72; Si -1.07 -2.17 -6.72; C -2.62 -2.55 6.18; C -3.81 -0.49 6.13; C 3.32 -1.86 6.17; C -0.23 -3.92 6.22; C -3.81 -1.86 6.14; Ti -3.42 -0.78 -6.71; Ti -1.07 3.35 -6.72; C 4.49 0.20 6.19; Si 3.73 0.62 -6.71; Si -3.46 1.95 -6.72; C -5.01 0.20 6.15; C 5.68 -0.48 6.22; C -6.19 -0.49 6.19; Si 0.10 -0.10 -8.84; Si -5.77 0.61 -6.73; Ti -2.24 1.28 -8.84; Si -2.19 -1.46 -8.84; Si 0.16 2.67 -8.84; Ti 2.51 1.28 -8.84; Ti 0.15 -2.84 -8.84; Si 2.56 -1.46 -8.84; Ti -0.27 -1.16 9.53; Si -0.41 1.63 9.59; Si 2.23 0.17 9.59; Si -2.54 0.18 9.58; Si -4.64 -0.10 -8.83; Si 4.85 -0.09 -8.83; Si 2.01 -2.50 9.58; Si -2.76 -2.49 9.58; Si -0.13 -3.96 9.59; Ti 4.48 -1.16 9.54; Ti -5.02 -1.16 9.54; Si 0.16 -1.45 -10.96; Ti 0.13 1.29 -11.00; Si -2.25 -0.11 -10.96; Si 2.50 -0.11 -10.95; Si -2.23 2.68 -10.95; Ti -2.22 -2.84 -11.00; Si 0.10 4.02 -10.95; Si -4.59 -1.44 -10.95; Ti -4.62 1.28 -10.99"}, "run_times": ["r²SCAN+rVV10 stresses of the perfect crystal, for its lattice, in the DFT code (6 atoms): 131 s on 16 vCPUs (AMD EPYC).", "relaxations with the learned potential PET-MAD, which propose the guest's sites, 3 runs (96 to 111 atoms): 82 to 440 s each on 16 vCPUs (AMD EPYC).", "r²SCAN+rVV10 relaxation, 22 runs (96 to 111 atoms): 55 to 1,321 s each on 8 vCPUs (AMD EPYC, Intel Xeon).", "r²SCAN+rVV10 single point, with a search for lower electronic states, in the DFT code, 14 runs (96 to 111 atoms): 355 to 1,618 s each on 8 vCPUs (AMD EPYC, AMD EPYC 9755, Intel Xeon).", "rev-vdW-DF2 stresses of the perfect crystal, for its lattice, in the DFT code (6 atoms): 64 s on 16 vCPUs (AMD EPYC).", "rev-vdW-DF2 single point, with a search for lower electronic states, in the DFT code, 7 runs (96 to 111 atoms): 233 to 683 s each on 8 vCPUs (AMD EPYC, AMD EPYC 9755, Intel Xeon).", "RPBE+D4 stresses of the perfect crystal, for its lattice, in the DFT code (6 atoms): 67 s on 16 vCPUs (AMD EPYC).", "RPBE+D4 single point, with a search for lower electronic states, in the DFT code, 7 runs (96 to 111 atoms): 163 to 834 s each on 8 vCPUs (AMD EPYC, AMD EPYC 9755, Intel Xeon).", "r²SCAN+rVV10 single point, with a search for lower electronic states, in the DFT code (111 atoms): 64 s on one H100.", "rev-vdW-DF2 single point, with a search for lower electronic states, in the DFT code (111 atoms): 30 s on one H100.", "RPBE+D4 single point, with a search for lower electronic states, in the DFT code (111 atoms): 29 s on one H100."]}